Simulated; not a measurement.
{"formula": "Tb7MnBr12", "space_group": "R-3", "property": "magnetic ordering temperature, exchange couplings and magnons", "method": {"name": "r²SCAN+rVV10 fit to collinear orders' energies, with a classical Monte Carlo", "program": "Our DFT code and UppASD 6.0.2", "known_error": "On insulators in our tests, it came within a quarter of the measured ordering temperature for 8 of 17, and was mostly too high."}, "notes": ["The couplings are from the energies of collinear orders, with the relaxed crystal held. 6 runs were made, in cells of up to 40 atoms. The k-meshes have 18 to 27 points.", "The Curie–Weiss temperature is much rougher than an ordering temperature, and can have the wrong sign where couplings compete.", "A coupling's neighbours are the number of such pairs that an atom of its first site has, on average.", "With the same couplings, quantum spins S would have mean-field and Curie–Weiss temperatures (S + 1)/S times as large as these classical ones.", "For Cr, Mn, Fe and Ni, r²SCAN's couplings are about 1.2 to 2.2 times too strong (judging by Alaei et al., arXiv:2504.15764). Classical spins order too low, which partly hides that in the temperature.", "The remaining notes are on the crystal's structure and ground state.", "Tb is calculated as trivalent, with its 4f electrons held in the core, so their moment and levels are left out. Its PAW file is pslibrary's, regenerated with an added f projector that was set by agreement with VASP.", "Without a U, the gap in r²SCAN+rVV10 of a compound with moments on an open d shell can be several times too narrow.", "r²SCAN+rVV10 can choose the wrong magnetic order, or give one to a crystal that really has none."], "caution": "Some of these results are doubtful; see the notes after them.", "structure": {"cell": {"a": 14.52, "c": 10.101}, "sites": [["Tb", "3a", 0, 0, 0], ["Tb", "18f", 0.0453, 0.1675, 0.3518], ["Mn", "3b", 0, 0, 0.5], ["Br", "18f", 0.0174, 0.5872, 0.1605], ["Br", "18f", 0.0493, 0.179, 0.8427]], "relaxed_in": "r²SCAN+rVV10", "starting_structure": "a calculated one from the Materials Project"}, "values": {"neel_temperature_without_4f_moments_K": 19, "mean_field_temperature_without_4f_moments_K": 26, "curie_weiss_temperature_without_4f_moments_K": -26, "model_keeps_the_order": true, "magnon_bandwidth_meV": 6.8, "mean_spins_with_what_they_induce_μB": {"Mn": 2.0}, "chief_couplings": [{"pair": "Mn–Mn", "distance_Å": 9.03, "neighbours": 6, "spins": "opposed", "J_meV": -1.13}]}, "ground_state": {"method": "r²SCAN+rVV10", "program": "our DFT code", "energy_above_hull_meV_per_atom": 23, "magnetic_order_without_4f_moments": "antiferromagnetic"}, "notes_on_the_results": {"notes": ["They are fitted to E = −Σ J e·e over pairs of unit vectors, so a positive J favours parallel spins. There is 1 coupling, out to 9.0 Å, which takes in those of longer bonds. The fit misses the energies by 0.04 meV per spin, where those energies span 6.8 meV per spin. The 4f spins of Tb are left out, since those electrons are held in the core. So these results are for the other spins alone. In the real crystal the 4f spins couple to those, which can change the order, its temperature and its magnons, most where the other spins' own couplings are weak.", "All of one atom's couplings add up to: Mn +6.77 meV. In such a sum each counts as positive where it favours this order. In the model, parallel spins lie 6.8 meV per spin above this order, with the structure held.", "In the model this order is stable against every small turn, so no spiral, canting or other order lies lower.", "The order's stiffness depends on distant couplings, which stand in for all longer ones, so the Monte Carlo's figure is rough.", "The magnons are from linear spin-wave theory without anisotropy, and long waves travel at 6.1 km/s in the fastest direction and 3.5 in the slowest. But the long waves depend too much on distant couplings for that to be given as a value."]}, "run_times": {"this_property": ["Our DFT code, r²SCAN+rVV10 single point, 6 runs (40 atoms, spin-polarised): from 21 s (3×3×3 k-mesh) to 50 s (18 k-points) on 16 vCPUs (AMD EPYC), summing to 3.5 min.", "UppASD, classical Heisenberg Monte Carlo temperature scan with the model's ground state and spin waves (2 spins and 6 couplings per cell, supercells of some thousands of spins): 16 s on 16 vCPUs (AMD EPYC).", "Together these used 60 vCPU-minutes."]}}